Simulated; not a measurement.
{"formula": "InP", "space_group": "Fm-3m", "property": "lattice thermal conductivity", "of": {"temperature_K": 300}, "method": {"name": "the phonons' Boltzmann equation with three-phonon, four-phonon and isotope scattering but none by electrons, and wave-like tunnelling between branches, on forces from r²SCAN", "program": "The DFT code, phono3py 4.13 and FourPhonon 1.3, with our own scripts for the force constants", "known_error": "In our tests near 300 K, some in PBEsol, crystals that were too anharmonic for this method or had imaginary modes came out at 0.3 to 4 times the measured value."}, "notes": ["In r²SCAN the crystal has no gap, or one of under 0.1 eV. Heat that electrons carry, which is most of a good metal's, is left out, and so is their scattering of phonons. In our test, InAs, InSb and black phosphorus, whose calculated gaps are under 0.1 eV, came within 13% of their measured conductivities. Cu, TiC and θ-TaN came within 15% of the lattice's part in published calculations that have that scattering, but W was 4 times as high. Al was about 2 to 3.5 times as high as published even without it. TiN, HfN, TaC and NbC, which were checked for their high values, were 4 to 9 times as high as published lattice parts.", "The supercells' electrons are smeared by 0.2 eV, which weakens any anomaly that comes from the Fermi surface.", "Wavevectors q are in the reciprocal axes of the conventional cell.", "The remaining notes are on the crystal's structure and ground state.", "A real form can lie above another if it is made at high pressure or temperature. DFT can also misrank two forms, as r²SCAN puts rutile above anatase, and hcp Co above bcc."], "caution": "Some of these results are doubtful; see the notes after them.", "structure": {"cell": {"a": 5.495}, "sites": [["In", "4a", 0, 0, 0], ["P", "4b", 0.5, 0.5, 0.5]], "relaxed_in": "r²SCAN", "starting_structure": "a calculated one from the Materials Project"}, "values": {"conductivity_W_per_m_K": null}, "ground_state": {"method": "r²SCAN", "program": "dft", "energy_above_hull_meV_per_atom": 277, "magnetic_order": "none"}, "notes_on_the_results": {"notes": ["The conductivity isn't settled, since at 300 K the calculated widths of its phonons are on average 11.9% of their frequencies, and we trust this perturbation theory only up to 8%. The fitted force constants give no imaginary phonon.", "The solution itself came to 2.60 W/(m K), as a mean over directions. That and the figures below may be far off, and count as no values. In our tests, crystals that were too anharmonic mostly came out at 0.4 to 0.9 times their measured conductivities, but CuI at 4 times. The force constants were fitted to the forces in 72 randomly displaced supercells, without the long-range forces of Born charges, which need a gap.", "The heat capacity is 1.90 MJ/(m³ K). In displacements as large as classical thermal motion's, the cubic forces are 29% of the harmonic ones. The strongest bonds set that figure, which says little of a loosely held atom. Over all the modes, most of which carry little heat, the phonons' widths are on average 11.9% of their frequencies. Four-phonon collisions make 9% of the scattering of those that carry the heat.", "Half of the heat is carried by phonons below 73 cm⁻¹, and nine tenths below 178, in a spectrum that reaches 272. Half is carried by free paths of over 3.5 nm, in modes that hold 8.8% of the heat capacity. Half is carried by phonons that are faster than 2.5 km/s, and half by those that live longer than 1.9 ps. These medians follow whichever modes still carry the heat, so more scattering can raise them.", "By frequency, in steps of 25 cm⁻¹ from zero, the shares of the heat are 15, 16, 21, 17, 9, 5, 6, 6 and 3%, with 2% above 225. By branch, counted from the lowest at each wavevector, they are 32, 25, 20, 9, 11 and 2%.", "These are the 8 modes with the largest shares of the heat on this mesh of 9,261 wavevectors, each with its number of equivalent wavevectors, its frequency, speed and lifetime, and their joint share: branch 1 at q = (2/21, 0, 0), ×6, 15 cm⁻¹, 2.5 km/s, 130 ps, 3.8%; branch 2 at q = (2/21, 0, 0), ×6, 15 cm⁻¹, 2.5 km/s, 130 ps, 3.8%; branch 1 at q = (2/21, 2/21, 0), ×12, 21 cm⁻¹, 2.5 km/s, 63 ps, 3.0%; branch 3 at q = (1/21, 1/21, 1/21), ×8, 24 cm⁻¹, 4.7 km/s, 16 ps, 2.4%; branch 1 at q = (4/21, 2/21, 0), ×24, 32 cm⁻¹, 2.1 km/s, 21 ps, 1.2%; branch 1 at q = (1/7, 1/21, 1/21), ×24, 26 cm⁻¹, 2.5 km/s, 13 ps, 1.2%; branch 1 at q = (1/21, 1/21, 1/21), ×8, 16 cm⁻¹, 3.0 km/s, 17 ps, 1.1%; branch 2 at q = (1/21, 1/21, 1/21), ×8, 16 cm⁻¹, 3.0 km/s, 17 ps, 1.1%. The modes nearest Γ also stand for the longer waves that the mesh misses, so their shares, and those of the lowest frequencies, depend on the mesh.", "It would be 9% higher without four-phonon scattering, the same with one isotope of each element, and 3% lower by relaxation times, which treat every collision as resisting the flow. Tunnelling between modes gives 10% of it, or 0.26 W/(m K), which is left out of the shares of the heat above. Our own correction for the longest sound waves, which phono3py's mesh samples poorly, gives 5% of the conductivity. In grains of 100 nm, whose walls scatter every phonon, it is 2.25 W/(m K), or 87% as much. Of the heat in those grains, tunnelling aside, half is carried below 79 cm⁻¹ and nine tenths below 184, and the lowest three branches carry 74%. Tunnelling isn't calculated again for the mean values without four-phonon scattering, with one isotope of each element and in grains, but is held at 0.26 W/(m K).", "By the fitted force constants, the lowest optical mode at Γ is 159 cm⁻¹, with 79% of its kinetic energy on P and 21% on In; and the lowest mode of the waves that double the cell, at X, is 56 cm⁻¹, moving the atoms mostly across the wavevector, with 89% of its kinetic energy on In and 11% on P.", "At 300 K its phonons are strongly damped. Heat then also shifts their frequencies, which is left out, and can change the value by a third or more.", "A separate calculation of its harmonic spectrum, by frozen waves, found no imaginary mode at its own wavevectors.", "The remaining notes are on the crystal's structure and ground state.", "The crystal lies 277 meV per atom above another structure of this formula, a measured one (COD 9008852) in space group F-43m."]}, "run_times": {"this_property": ["Drawing of randomly displaced supercells: 1 s on 4 vCPUs (AMD EPYC).", "r²SCAN single point, 76 runs: from 13 s (18 atoms, 100 k-points) to 71 s (32 atoms, 98 k-points) on 16 vCPUs (AMD EPYC), summing to 29 min.", "phono3py and FourPhonon, phonon Boltzmann transport with three-phonon scattering and randomly sampled four-phonon processes, after a fit of force constants to given forces (2 atoms, 9,261 three-phonon q-points): 76 s on 16 vCPUs (AMD EPYC).", "Together these used 8.0 vCPU-hours."]}}